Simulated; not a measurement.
{"formula": "TaRu4Ga3", "space_group": "I4/mmm", "property": "Mössbauer parameters", "of": {"nucleus": "99Ru"}, "method": {"name": "r²SCAN", "program": "dft", "known_error": "In our tests its isomer shifts missed 11 measured ones by 0.06 mm/s on average, of a range of 1.9."}, "notes": ["The parameters are for atoms at rest. Velocities are for the γ ray of 89.4 keV. The coupling is eQVzz, for the excited level's tabulated quadrupole moment Q of +231 mb (Stone, IAEA, INDC(NDS)-0833, 2021).", "The isomer shift is against Ru metal, from the density at the nucleus by a straight line that is fitted to the measured shifts of 11 sites. Four of those are complex ions, which we calculated in salts of our own choice. We haven't compared this nucleus's calculated couplings with measured ones.", "Spin–orbit coupling is left out, which can move the gradients at and beside Ta. In our tests it moved some heavy elements' by next to nothing, and Bi's in Bi₂Se₃ by over half."], "values": {"sites": {"Ru": {"isomer_shift_mm_per_s": -0.48, "quadrupole_coupling_mm_per_s": -0.05, "Vzz_1e21_V_per_m2": -0.65, "asymmetry": 0.4, "Vzz_axis": "at right angles to c"}}}, "structure": {"cell": {"a": 4.304, "c": 12.084}, "sites": [["Ta", "2a", 0, 0, 0], ["Ru", "8g", 0, 0.5, 0.129], ["Ga", "2b", 0, 0, 0.5], ["Ga", "4e", 0, 0, 0.251]], "relaxed_in": "r²SCAN", "starting_structure": "a calculated one from the Alexandria database"}, "ground_state": {"method": "r²SCAN", "program": "dft", "energy_above_hull_meV_per_atom": 0, "magnetic_order": "none"}, "notes_on_the_results": {"notes": ["By Löwdin's projections, Ru's d orbitals hold 7.49 electrons, and dxy + dx²−y² − (dxz + dyz)/2 − dz² is +0.02, with z along the axis of Vzz. These counts move charge from anions to cations, so they compare only between sites with like neighbours, and to about 0.03 electron. A positive imbalance makes Vzz more positive, but uneven p orbitals, which aren't counted, often outweigh it."]}, "run_times": {"this_property": ["r²SCAN single point with electric field gradients (8 atoms, 4,000 k-points): 17 s on 16 vCPUs (AMD EPYC).", "r²SCAN single point with electric field gradients (8 atoms, 1,728 k-points): 26 s on 4 vCPUs (AMD EPYC).", "r²SCAN single point (8 atoms, 800 k-points): 22 s on 4 vCPUs (AMD EPYC).", "Together these used 7.7 vCPU-minutes."]}}